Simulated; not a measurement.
{"formula": "Nd3Zn11", "space_group": "Immm", "property": "electric field gradients and quadrupole couplings", "method": {"name": "r²SCAN", "program": "our DFT code", "known_error": "In our tests on 74 crystals, 83 quadrupole couplings of various elements lay typically 10% from the measured ones, and within 25% four times in five, though small ones can be far off."}, "notes": ["The gradients are for atoms at rest. Vzz is the tensor's principal value of largest size. A coupling is the size of eQVzz/h, for the isotope's tabulated quadrupole moment Q (Stone, IAEA, INDC(NDS)-0833, 2021). A site's number counts its element's sites in the structure's order.", "In our tests on five metals of lanthanides with 4f in the core, each relaxed in both codes, our DFT code's and VASP's gradients at atoms other than the lanthanide and Pt differed by up to a quarter, and small ones and their asymmetries by more.", "Any hyperfine field from the 4f moments of Nd is left out.", "The remaining notes are on the crystal's structure and ground state.", "Nd is calculated as trivalent, with its 4f electrons held in the core, so their moment and levels are left out. Its PAW file is pslibrary's, regenerated with an added f projector that was set by agreement with VASP."], "caution": "Some of these results are doubtful; see the notes after them.", "structure": {"cell": {"a": 4.429, "b": 8.806, "c": 13.232}, "sites": [["Nd", "2a", 0, 0, 0], ["Nd", "4i", 0, 0, 0.2955], ["Zn", "2d", 0.5, 0, 0.5], ["Zn", "4h", 0, 0.1828, 0.5], ["Zn", "8l", 0, 0.2816, 0.1397], ["Zn", "8l", 0, 0.3587, 0.344]], "relaxed_in": "r²SCAN", "starting_structure": "a calculated one from the Materials Project"}, "values": {"sites": {"Nd1": {"Vzz_1e21_V_per_m2": null}, "Nd2": {"Vzz_1e21_V_per_m2": null}, "Zn1": {"Vzz_1e21_V_per_m2": 2.71, "asymmetry": 0.91, "Vzz_axis": "along b", "isotope": "67Zn", "quadrupole_coupling_size_MHz": 8.01, "highest_NQR_line_MHz": 2.15}, "Zn2": {"Vzz_1e21_V_per_m2": -2.22, "asymmetry": 0.12, "Vzz_axis": "along c", "isotope": "67Zn", "quadrupole_coupling_size_MHz": 6.56, "highest_NQR_line_MHz": 1.96}, "Zn3": {"Vzz_1e21_V_per_m2": 2.54, "asymmetry": 0.81, "Vzz_axis": "towards a neighbouring Zn", "isotope": "67Zn", "quadrupole_coupling_size_MHz": 7.5, "highest_NQR_line_MHz": 2.05}, "Zn4": {"Vzz_1e21_V_per_m2": 3.61, "asymmetry": 0.39, "Vzz_axis": "towards a neighbouring Zn", "isotope": "67Zn", "quadrupole_coupling_size_MHz": 10.7, "highest_NQR_line_MHz": 3.11}}}, "ground_state": {"method": "r²SCAN", "program": "our DFT code", "energy_above_hull_meV_per_atom": 11, "magnetic_order_without_4f_moments": "none"}, "notes_on_the_results": {"notes": ["In 10²¹ V/m², Vzz comes out as −16.7 (asymmetry 0.43) at Nd1 and +5.4 (asymmetry 0.03) at Nd2. That isn't given as a value, since the 4f electrons are frozen as a round shell, which leaves out their own gradient.", "Where the asymmetry is near 1, Vzz's sign and axis say little."]}, "run_times": {"this_property": ["Our DFT code, r²SCAN single point with electric field gradients, 2 runs (14 atoms): 16 s (400 k-points) and 26 s (768 k-points) on 16 vCPUs (AMD EPYC)."]}}